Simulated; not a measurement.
{"formula": "Sr5Cr2N6", "space_group": "C2/c", "property": "orbital make-up of the electronic states", "method": {"name": "r²SCAN, with Löwdin's projections of the states", "program": "our DFT code", "known_error": "In our tests on 61 crystals, our DFT code and VASP agreed within 0.05 eV on a centre and 1 point on a share nine times in ten, but another choice of orbitals often changes a share by 10 to 60% of itself, and typically moves a centre by 0.1 eV, or by 0.3 for an early metal's d and 0.7 for a metal's p."}, "notes": ["Our DFT code projects the states on free atoms' orbitals, made orthogonal by Löwdin's method, and our own script averages over energy, so counts and shares are approximate.", "A shell's centre is the mean energy of the middle 80% of its filled states, over all its element's atoms, and its marks are the means around their 10% and 90% points. Its count includes its share of the bonds, so a formally empty shell has one too.", "What a shell has below the lowest energy that is counted, as in the 2s bands of N, O and F, is left out, so its count can be short.", "Energies are from the valence-band top, and states are counted down to −12 eV. A shell may have gaps between its marks, so its centre is a mean and needn't be a level. Weight in a distant band can pull a mark far out, and the centre too.", "The shares of the highest filled and the lowest empty state are means over any states that are degenerate with them. Those within 0.3 eV can differ, since a flatter band nearby can outweigh that state.", "The rest of the states lies in shells that aren't named, such as most elements' outer s, or in no orbital, as between the atoms. Most metals' empty p shells aren't projected on, so their neighbours' counts and shares take in part of that weight.", "The empty d shell of Sr is projected on for the shares, and not for the counts.", "The d shell of Sr is wide enough to take in part of the neighbours' states, so its weight in the filled states can be too high.", "The remaining notes are on the crystal's structure and ground state.", "r²SCAN can choose the wrong magnetic order, or give one to a crystal that really has none."], "caution": "The crystal's structure or ground state is in some doubt; see the notes after the results.", "structure": {"cell": {"a": 10.252, "b": 6.514, "c": 13.527, "beta": 101.35}, "sites": [["Sr", "4e", 0, 0.1128, 0.25], ["Sr", "8f", 0.0684, 0.2348, 0.9969], ["Sr", "8f", 0.1583, 0.4159, 0.7161], ["Cr", "8f", 0.2246, 0.3628, 0.4277], ["N", "8f", 0.0636, 0.4477, 0.3724], ["N", "8f", 0.1509, 0.0483, 0.6427], ["N", "8f", 0.2234, 0.0668, 0.436]], "relaxed_in": "r²SCAN", "starting_structure": "a calculated one from the Materials Project"}, "values": {"filled_shells": {"Cr 3d": {"electrons_per_atom": 4.4, "centre_eV": -3.55, "lower_mark_eV": -5.1, "upper_mark_eV": -0.5}, "N 2p": {"electrons_per_atom": 4.5, "centre_eV": -3.61, "lower_mark_eV": -4.9, "upper_mark_eV": -2.2}}, "shares_within_0.3_eV_of_the_valence_band_top_percent": {"Cr 3d": 50, "N 2p": 25, "Sr 4d": 20, "the rest": 6}, "shares_within_0.3_eV_of_the_conduction_band_bottom_percent": {"Sr 4d": 50, "Cr 3d": 31, "N 2p": 12, "the rest": 6}, "shares_of_the_highest_filled_state_percent": {"Cr 3d": 56, "N 2p": 28, "Sr 4d": 13, "the rest": 3}, "shares_of_the_lowest_empty_state_percent": {"Sr 4d": 55, "Cr 3d": 29, "N 2p": 11, "the rest": 5}}, "ground_state": {"method": "r²SCAN", "program": "our DFT code", "energy_above_hull_meV_per_atom": 67, "magnetic_order": "antiferromagnetic"}, "notes_on_the_results": {"notes": ["The remaining notes are on the crystal's structure and ground state.", "Calculated moments can open a gap as narrow as this crystal's in one that is really a metal, as r²SCAN's do in TaSe₂, though a real gap may also be wider."]}, "run_times": {"this_property": ["Our DFT code, r²SCAN single point with density of states, 2 runs (26 atoms, 108 k-points, 500-point k-mesh for the density of states, spin-polarised): 5.8 to 6.4 min each on 16 vCPUs (AMD EPYC).", "Of these, the runs added for the analysis of the shells (methods run: r²SCAN) used 92 vCPU-minutes.", "Of these, the runs added for the analysis of the band edges (methods run: r²SCAN) used 1.7 vCPU-hours.", "A calculation may also rest on runs that weren't added for it."]}}